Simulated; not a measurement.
{"formula": "HfO2", "space_group": "Pca2_1", "property": "effective masses", "method": {"name": "r²SCAN without spin–orbit coupling or phonons, as the bare bands' conductivity masses, averaged over each edge's carriers at 300 K", "program": "The DFT code and BoltzTraP2 26.3.1", "known_error": "In our tests against HSE06 with spin–orbit coupling, r²SCAN's mean masses were 8% off for the electrons of 12 semiconductors and 13% off for the holes of nine, which were mostly too light."}, "notes": ["A carrier's mass is the harmonic mean over directions.", "The distance to the next band is the least at one k-point, among the states within 0.1 eV of the edge.", "Coordinates of k are in the reciprocal axes of the conventional cell.", "The remaining notes are on the crystal's structure and ground state.", "The gap in r²SCAN is typically 20 to 30% too narrow, by our tests."], "structure": {"cell": {"a": 5.247, "b": 5.03, "c": 5.059}, "sites": [["Hf", "4a", 0.0325, 0.233, 0], ["O", "4a", 0.133, 0.43, 0.3604], ["O", "4a", 0.2321, 0.9612, 0.7499]], "relaxed_in": "r²SCAN", "starting_structure": "a calculated one from the Materials Project"}, "values": {"electron_mass_mₑ": 2.2, "electron_masses_by_direction_mₑ": {"along c": 1.4, "along b": 3.1, "along a": 3.1}, "electron_density_of_states_mass_mₑ": 6.0, "effective_density_of_conduction_states_at_300_K_per_cm3": 3.7e+20, "conduction_bottom_at": "near k = (0.26, 0.5, 0.36)", "distance_to_the_next_conduction_band_eV": 0.0, "hole_mass_mₑ": 2.2, "hole_masses_by_direction_mₑ": {"along a": 1.2, "along c": 2.6, "along b": 6.6}, "hole_density_of_states_mass_mₑ": 2.7, "effective_density_of_valence_states_at_300_K_per_cm3": 1.1e+20, "valence_top_at": "Γ", "distance_to_the_next_valence_band_eV": 0.03}, "ground_state": {"method": "r²SCAN", "program": "dft", "energy_above_hull_meV_per_atom": 20, "magnetic_order": "none"}, "notes_on_the_results": {"notes": ["The remaining notes are on the crystal's structure and ground state.", "The crystal lies 20 meV per atom above another structure of this formula, a measured one (COD 1528988) in space group P2_1/c."]}, "run_times": {"this_property": ["r²SCAN single point with band energies, 3 runs (12 atoms, 96 k-points): from 9 s (bands at 1 k-point) to 30 s (bands at 108 k-points) on 4 vCPUs, summing to 68 s.", "r²SCAN single point with band energies, 4 runs (12 atoms, 96 k-points): from 29 s to 47 s (both of those: bands at 320 k-points) on 16 vCPUs, summing to 2.5 min.", "BoltzTraP2, band interpolation and Boltzmann transport (12 atoms, 8 bands, 685 irreducible k-points): 36 s on 4 vCPUs (Intel Xeon).", "Together these used 46 vCPU-minutes."]}}